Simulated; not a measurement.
{"film": "fluorosilicate glass (SiOF) with 7% F", "guest": "Mn", "charge": "+1", "method": "Plane-wave PAW DFT in our DFT code, at Γ, in fixed periodic cells with one added atom of the guest. Many starts were proposed by a learned potential, and r²SCAN found every structure here, with a cutoff of 330 eV, coarse grids and a held total spin. Energies are single points at those structures, with a free spin and the program's search for lower electronic states, in r²SCAN, r²SCAN+rVV10 and PBEsol at 570 eV, and in HSE06 and DD-PBE0 at 510 eV. (The cutoffs are smooth, and the program's warnings quote their upper ends, 10% higher.) Another method may prefer another site, spin or path than r²SCAN's. DD-PBE0 is PBE0 with 1/ε∞ of exact exchange, here 0.48. A full shell with a wide gap was tested for a magnetic state only in r²SCAN. There is no spin–orbit coupling, and no thermal or zero-point term. A cell's highest filled and lowest empty Kohn–Sham levels are given where they lie at the guest, shifted for its images, which can put them outside the gap.", "cells": "The film is modelled by 5 periodic cells, with no surface, which were chosen from 12 for a low energy and a wide gap. Each was built from chosen groups, with no dangling bond, by Wooten, Winer and Weaire's bond switching on our own rough springs, at a chosen 2.1 g/cm³, so its chemistry is assumed, and a deposited film has more defects. The learned potential PET-MAD-S 1.6 then relaxed each, with or without a brief anneal, and kept whichever of 50 or more local disturbances lowered it, and r²SCAN+rVV10 relaxed it to zero stress. This record uses 3 of them.", "check_against_measurements": "This film and charge haven't been checked. In the method's main check, which it missed, singly charged ions' barriers in SiO₂ and As₂Se₃ were about a quarter too low. Six looser comparisons were from 56% too low to 31% too high, and four disputed or doubtful measurements were missed by factors of 2 to 9.", "known_errors": "Cells' barriers scatter by a median 21% of their mean. A missed chain leaves a barrier too high, and a missed site too low. Searched twice as hard from another seed, 11 barriers under 2.8 eV moved by a mean of 7% (37% at worst). Higher ones are usually too high: 11 moved by a mean of 12% (39% at worst), mostly downwards. The RPA, at r²SCAN's structures, differed from 113 full shells' barriers by a mean of 4%, and VASP's r²SCAN from 14 barriers by 1%. In cells four times as large, 9 barriers at charge +1 moved by a mean of 1.4%, and 3 other saddles weren't found again. Real films have rarer and deeper traps, and other defects, than a few small cells do.", "film_alone": {"atoms_in_a_cell": {"Si": 36, "F": 8, "O": 68}, "density_g_per_cm3": 2.2, "r²SCAN_permittivity_at_Γ_as_a_median_of_three_cells": {"static": 3.58, "optical": 2.07}, "gap_at_Γ_eV": {"r²SCAN": 6.57, "r²SCAN+rVV10": 6.45, "PBEsol": 5.86, "HSE06": 7.68, "DD-PBE0": 10.86}}, "definitions": "A cell's barrier is the highest top on the lowest chain of hops found that takes the guest from its lowest site to a site at least 10 Å away, and counts from the lowest site. The search, in r²SCAN, pulled the guest from the low sites in many directions, ran elastic bands between some of them, converged the saddles that mattered, and relaxed to both sides of each. The other methods were run only at the first site and r²SCAN's one or two highest tops, so they can miss their own highest. It's that atom's own barrier, with no field and no other defect. The charge is the whole cell's, and the barrier has no correction for its images. The film's strain energy is that of its atoms as they stand, with the guest taken away, over the untouched film. Its lasting change compares the last site with the first, each emptied and relaxed. Two of the film's atoms count as bonded up to 0.33 Å over their covalent radii's sum, unless both are Si, Ge, B or P and they share two or more N, O or C neighbours. A bond is listed as broken or made only if their distance also changes by over 0.5 Å, and a metal's contacts with metals, Si or Ge aren't listed.", "this_charge's_mean_energy_over_the_stablest_at_mid-gap_eV": {"r²SCAN": 0.0, "HSE06": 0.19}, "mean_barrier_eV": {"r²SCAN": 0.78, "r²SCAN+rVV10": 0.77, "PBEsol": 0.57, "HSE06": 0.77, "DD-PBE0": 0.82}, "methods_spread_percent_of_r²SCAN's": 32, "methods_agree_on_the_cells'_order": true, "rates": {"about": "log₁₀ of the rate a second of such a move, from each method's mean barrier, with an assumed prefactor of 10¹³ a second, no field, and the film and the charge unchanged. An error of 0.2 eV is 1.5 powers of ten at 400 °C.", "100 °C": {"r²SCAN": 2.5, "r²SCAN+rVV10": 2.6, "PBEsol": 5.3, "HSE06": 2.6, "DD-PBE0": 1.9, "r²SCAN's_slowest_and_fastest_cells": [-1.4, 7.0]}, "400 °C": {"r²SCAN": 7.2, "r²SCAN+rVV10": 7.2, "PBEsol": 8.7, "HSE06": 7.2, "DD-PBE0": 6.9, "r²SCAN's_slowest_and_fastest_cells": [5.0, 9.7]}}, "by_cell": {"cell 1": {"search": "178 pulls and 10 bands met 43 sites and 11 converged saddles, in 5,000 force calls, of which the last 3,787 gained little or nothing.", "barrier_eV": {"r²SCAN": 1.07, "r²SCAN+rVV10": 1.05, "PBEsol": 0.68, "HSE06": 1.06, "DD-PBE0": 1.12}, "r²SCAN": {"lowest_site": {"film's_bonds_changed": "none", "neighbours_Å": "F 2.25, F 2.27, O 2.33", "guest's_Bader_charge_e": 0.97, "cell's_moment_μB": 6.0, "guest's_Hirshfeld_moment_μB": 5.61, "highest_filled_level": {"over_the_film's_valence_edge_eV": 2.12, "share_on_the_guest": 0.71}, "lowest_empty_level": {"over_the_film's_valence_edge_eV": 4.08, "share_on_the_guest": 0.94}, "film's_strain_energy_eV": 0.43, "atoms_within_3.6_Å_of_the_guest_xyz": "F -0.32 -0.35 -2.20; F -0.93 2.05 -0.22; O 2.16 0.67 -0.55; Si 3.29 0.15 0.58; O 1.06 2.23 -2.37; O 3.09 -1.44 0.68; Si 2.47 1.63 -1.88"}, "highest_top": {"distance_from_the_lowest_site_Å": 7.2, "film's_bonds_changed_since_then": "none", "neighbours_Å": "F 2.30, O 2.37, O 2.37, O 2.64", "guest's_Bader_charge_e": 1.02, "cell's_moment_μB": 6.0, "guest's_Hirshfeld_moment_μB": 5.41, "highest_filled_level": {"over_the_film's_valence_edge_eV": 3.08, "share_on_the_guest": 0.56}, "lowest_empty_level": {"over_the_film's_valence_edge_eV": 4.15, "share_on_the_guest": 0.9}, "film's_strain_energy_eV": 0.77, "atoms_within_3.6_Å_of_the_guest_xyz": "F 0.53 2.24 -0.15; O -1.06 -2.05 -0.51; O -1.37 -0.01 -1.93; O -0.45 -1.70 1.98; O 1.82 -0.61 1.83; Si -1.71 -1.63 -1.95; Si -1.33 -2.64 0.99; O 2.88 1.51 0.83; Si 0.99 -1.66 2.74; Si 1.97 2.75 0.39; Si 3.22 0.01 1.31"}, "hops": [{"top_eV": 0.58, "neighbours_at_the_top_Å": "O 2.29, O 2.39, O 2.58", "next_site_eV": 0.31, "neighbours_there_Å": "F 2.19, O 2.22, O 2.58", "guest_moves_Å": 5.6, "film's_largest_move_Å": 0.3, "lesser_sites_passed": 2}, {"top_eV": 1.07, "neighbours_at_the_top_Å": "F 2.30, O 2.37, O 2.37, O 2.64", "next_site_eV": 0.19, "neighbours_there_Å": "O 2.36, O 2.40", "guest_moves_Å": 6.4, "film's_largest_move_Å": 0.2, "lesser_sites_passed": 1}], "film's_bonds_changed_at_the_end": "none", "lasting_change_in_the_film_eV": 0.0}}, "cell 2": {"search": "207 pulls and 6 bands met 34 sites and 8 converged saddles, in 5,088 force calls, of which the last 3,647 gained little or nothing.", "barrier_eV": {"r²SCAN": 0.82, "r²SCAN+rVV10": 0.81, "PBEsol": 0.61, "HSE06": 0.82, "DD-PBE0": 0.91}, "r²SCAN": {"lowest_site": {"film's_bonds_changed": "none", "neighbours_Å": "F 2.28, F 2.33, O 2.35", "guest's_Bader_charge_e": 0.98, "cell's_moment_μB": 6.0, "guest's_Hirshfeld_moment_μB": 5.59, "highest_filled_level": {"over_the_film's_valence_edge_eV": 2.22, "share_on_the_guest": 0.69}, "lowest_empty_level": {"over_the_film's_valence_edge_eV": 4.12, "share_on_the_guest": 0.94}, "film's_strain_energy_eV": 0.41, "atoms_within_3.6_Å_of_the_guest_xyz": "F 0.17 -0.67 2.17; F 2.04 -1.08 0.26; O -1.20 -1.92 -0.66; Si -0.51 -2.50 -2.06; O -2.69 -1.30 1.36; O -0.33 -1.27 -3.06; O -1.49 2.90 0.97; Si -2.46 -2.46 0.27; O -3.43 0.73 -0.17; O 0.95 -2.99 -1.62"}, "highest_top": {"distance_from_the_lowest_site_Å": 9.8, "film's_bonds_changed_since_then": "none", "neighbours_Å": "O 2.25, F 2.39, O 2.60, O 2.65", "guest's_Bader_charge_e": 0.99, "cell's_moment_μB": 6.0, "guest's_Hirshfeld_moment_μB": 5.47, "highest_filled_level": {"over_the_film's_valence_edge_eV": 2.66, "share_on_the_guest": 0.59}, "lowest_empty_level": {"over_the_film's_valence_edge_eV": 4.0, "share_on_the_guest": 0.91}, "film's_strain_energy_eV": 0.59, "atoms_within_3.6_Å_of_the_guest_xyz": "O -0.64 -0.14 2.16; F 2.37 -0.22 -0.29; O -1.90 1.58 0.82; O 1.03 -0.59 -2.36; Si -2.18 0.39 1.87; Si 2.48 -0.07 -1.89; O -0.07 -2.61 1.98; O -2.95 -0.83 1.16; O -1.17 2.85 -1.31; Si -0.15 -1.43 3.06; Si -2.46 2.44 -0.45"}, "hops": [{"top_eV": 0.32, "neighbours_at_the_top_Å": "O 2.31, F 2.33", "next_site_eV": 0.15, "neighbours_there_Å": "O 2.31, O 2.35, O 2.50", "guest_moves_Å": 3.6, "film's_largest_move_Å": 0.2}, {"top_eV": 0.66, "neighbours_at_the_top_Å": "O 2.31, O 2.49, O 2.57", "next_site_eV": 0.33, "neighbours_there_Å": "O 2.30, O 2.30", "guest_moves_Å": 6.6, "film's_largest_move_Å": 0.2, "lesser_sites_passed": 1}, {"top_eV": 0.54, "neighbours_at_the_top_Å": "O 2.42, O 2.47", "next_site_eV": 0.41, "neighbours_there_Å": "O 2.36, O 2.38, O 2.53", "guest_moves_Å": 2.5, "film's_largest_move_Å": 0.2}, {"top_eV": 0.82, "neighbours_at_the_top_Å": "O 2.25, F 2.39, O 2.60, O 2.65", "next_site_eV": 0.15, "neighbours_there_Å": "O 2.31, O 2.35, O 2.50", "guest_moves_Å": 4.1, "film's_largest_move_Å": 0.2}], "film's_bonds_changed_at_the_end": "none", "lasting_change_in_the_film_eV": 0.0}}, "cell 3": {"search": "163 pulls and 7 bands met 32 sites and 11 converged saddles, in 4,138 force calls, of which the last 3,580 gained little or nothing.", "barrier_eV": {"r²SCAN": 0.44, "r²SCAN+rVV10": 0.45, "PBEsol": 0.43, "HSE06": 0.41, "DD-PBE0": 0.45}, "r²SCAN": {"lowest_site": {"film's_bonds_changed": "none", "neighbours_Å": "O 2.37, O 2.44, O 2.47", "guest's_Bader_charge_e": 0.97, "cell's_moment_μB": 6.0, "guest's_Hirshfeld_moment_μB": 5.56, "highest_filled_level": {"over_the_film's_valence_edge_eV": 2.24, "share_on_the_guest": 0.65}, "lowest_empty_level": {"over_the_film's_valence_edge_eV": 4.04, "share_on_the_guest": 0.94}, "film's_strain_energy_eV": 0.43, "atoms_within_3.6_Å_of_the_guest_xyz": "O 1.37 -1.92 0.08; O 0.81 0.41 -2.26; O 0.84 -0.75 2.20; Si 1.73 -2.00 1.68; O 2.97 1.02 -0.82; O -2.63 -1.20 -1.64; Si 2.41 0.86 -2.33; Si 1.21 -3.07 -1.10; O -2.93 1.45 -1.22; O -0.38 -3.31 -1.18"}, "highest_top": {"distance_from_the_lowest_site_Å": 7.1, "film's_bonds_changed_since_then": "none", "neighbours_Å": "F 2.31", "guest's_Bader_charge_e": 1.0, "cell's_moment_μB": 6.0, "guest's_Hirshfeld_moment_μB": 5.61, "highest_filled_level": {"over_the_film's_valence_edge_eV": 1.55, "share_on_the_guest": 0.66}, "lowest_empty_level": {"over_the_film's_valence_edge_eV": 3.43, "share_on_the_guest": 0.96}, "film's_strain_energy_eV": 0.33, "atoms_within_3.6_Å_of_the_guest_xyz": "F 1.65 -1.41 0.79; F -2.29 1.62 0.13; O 2.52 1.18 -0.53; O 0.46 2.75 -0.68; O -1.60 1.07 2.50; Si 1.78 2.25 -1.51; O -0.57 -0.45 -3.17; O 1.27 1.41 -2.78; O 1.88 -1.18 -2.69; Si -2.11 2.29 1.56; Si 0.97 -0.05 -3.43"}, "hops": [{"top_eV": 0.34, "neighbours_at_the_top_Å": "O 2.37", "next_site_eV": 0.0, "neighbours_there_Å": "O 2.29, O 2.30", "guest_moves_Å": 5.2, "film's_largest_move_Å": 0.3}, {"top_eV": 0.44, "neighbours_at_the_top_Å": "F 2.31", "next_site_eV": 0.1, "neighbours_there_Å": "O 2.29, F 2.34, O 2.42", "guest_moves_Å": 4.5, "film's_largest_move_Å": 0.3}, {"top_eV": 0.24, "neighbours_at_the_top_Å": "O 2.43", "next_site_eV": 0.03, "neighbours_there_Å": "O 2.30, O 2.33, O 2.60", "guest_moves_Å": 2.5, "film's_largest_move_Å": 0.3}], "film's_bonds_changed_at_the_end": "none", "lasting_change_in_the_film_eV": 0.0}}}, "doubts": ["Some of these results are doubtful; see the notes after them."], "notes_on_the_results": {"doubts": ["At the highest top in cell 1, the state in PBEsol has a moment of about 4 μB, but the structure was found with 6.", "At the highest top in cell 1, the program questions the state or energy in PBEsol (changed_orbitals)."]}, "run_times": ["further relaxations at one charge, in r²SCAN at the searches' cutoff, in our DFT code, 3 runs (113 atoms): 135 to 156 s each on one H100.", "a stretch of the search for hops, in r²SCAN at the searches' cutoff, in our DFT code, 3 runs (113 atoms): 1,031 to 1,208 s each on one H100.", "bands that could complete a lower chain, in r²SCAN at the searches' cutoff, in our DFT code, 2 runs (113 atoms): 21 to 72 s each on one H100.", "single points in r²SCAN, with the search for lower states, in our DFT code, 7 runs (112 to 113 atoms): 107 to 810 s each on 8 vCPUs (AMD EPYC 9755, Intel Xeon 6975P-C).", "single points in r²SCAN, then r²SCAN+rVV10, then PBEsol, with the search for lower states, in our DFT code, 8 runs (113 atoms): 175 to 324 s each on 8 vCPUs (AMD EPYC 9755, Intel Xeon 6975P-C).", "single points in HSE06, then DD-PBE0, with the search for lower states, in our DFT code, 8 runs (113 atoms): 33 to 52 s each on one H100.", "relaxations of the film with the guest taken out, in r²SCAN at the searches' cutoff, in our DFT code, 3 runs (112 atoms): 131 to 164 s each on 4 vCPUs (AMD EPYC 9755)."]}